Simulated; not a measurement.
{"formula": "CrRhPt2", "space_group": "I-4m2", "property": "Bader charges", "method": {"name": "r²SCAN, with Bader's analysis of the density", "program": "our DFT code", "known_error": "In our tests on over 100 crystals, our DFT code's and VASP's mean charges of an element differed by 0.01 e in the median, and by about 0.3 e at most, in perchlorates, where our DFT code's match a calculation with all the electrons."}, "notes": ["A Bader charge is not an oxidation state: in a salt it's usually smaller, and in an alloy it also counts how the atoms share the space.", "Our own script averages the atoms' charges, and gives any maximum of the density on a bond between two like atoms of a non-metal or metalloid to those atoms.", "Electrons between the atoms, as in an electride, count as an atom's unless the density has a maximum there.", "The values leave out spin–orbit coupling.", "The remaining notes are on the crystal's structure and ground state.", "r²SCAN puts the magnetic metals Cr, Fe and Co too low in energy beside many of their compounds, so one that has been made can seem unstable, most of all where that element is among its competing phases.", "r²SCAN can give a metal moments that are too large, or that the real one lacks, and can choose the wrong order."], "structure": {"cell": {"a": 3.844, "c": 7.798}, "sites": [["Cr", "2a", 0, 0, 0], ["Rh", "2c", 0, 0.5, 0.25], ["Pt", "2b", 0, 0, 0.5], ["Pt", "2d", 0, 0.5, 0.75]], "relaxed_in": "r²SCAN", "starting_structure": "a calculated one from the Alexandria database"}, "values": {"mean_charges_e": {"Cr": 1.12, "Rh": -0.09, "Pt": -0.51}, "mean_basin_volumes_Å3": {"Cr": 9.5, "Rh": 14.5, "Pt": 16.8}}, "ground_state": {"method": "r²SCAN", "program": "our DFT code", "energy_above_hull_meV_per_atom": 53, "magnetic_order": "antiferromagnetic"}, "notes_on_the_results": {"notes": ["The remaining notes are on the crystal's structure and ground state.", "Another structure of this formula, one from OQMD in space group P4/mmm, lies 31 meV per atom below the crystal."]}, "run_times": {"this_property": ["Our DFT code, r²SCAN single point with Bader charges (8 atoms, 810 k-points, spin-polarised): 78 s on 4 vCPUs (Intel Xeon)."]}}